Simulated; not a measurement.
{"formula": "ThFe2Ge2", "space_group": "I4/mmm", "property": "orbital make-up of the electronic states", "method": {"name": "r²SCAN, with Löwdin's projections of the states", "program": "our DFT code", "known_error": "In our tests on 61 crystals, our DFT code and VASP agreed within 0.05 eV on a centre and 1 point on a share nine times in ten, but another choice of orbitals often changes a share by 10 to 60% of itself, and typically moves a centre by 0.1 eV, or by 0.3 for an early metal's d and 0.7 for a metal's p."}, "notes": ["Our DFT code projects the states on free atoms' orbitals, made orthogonal by Löwdin's method, and our own script averages over energy, so counts and shares are approximate.", "A shell's centre is the mean energy of the middle 80% of its filled states, over all its element's atoms, and its marks are the means around their 10% and 90% points. Its count includes its share of the bonds, so a formally empty shell has one too.", "Energies are from the Fermi level, and states are counted down to −12 eV, or −17 for Th 6d, Ge 4s and Ge 4p. A shell may have gaps between its marks, so its centre is a mean and needn't be a level. Weight in a distant band can pull a mark far out, and the centre too.", "Densities of states are of both spins, and are converged to about 5%, except beside narrow peaks and in dips. Those at the Fermi level are averaged over about 0.1 eV, so beside a steep edge they take in its tail.", "The rest of the states lies in shells that aren't named, such as most elements' outer s, or in no orbital, as between the atoms. Most metals' empty p shells aren't projected on, so their neighbours' counts and shares take in part of that weight.", "The d shell of Th is wide enough to take in part of the neighbours' states, so its weight in the filled states and at the Fermi level can be too high.", "The f shell of Th is empty in the free atom, so its count is mixed in from other states, and its weight in the filled states and at the Fermi level depends much on the projection.", "These states are calculated without spin–orbit coupling, which would split Th 5f and Th 6d.", "The remaining notes are on the crystal's structure and ground state.", "r²SCAN can give a metal moments that are too large, or that the real one lacks, and can choose the wrong order."], "caution": "The crystal's structure or ground state is in some doubt; see the notes after the results.", "values": {"filled_shells": {"Th 6d": {"electrons_per_atom": 2.9, "centre_eV": -2.92, "lower_mark_eV": -8.3, "upper_mark_eV": -0.7}, "Th 5f": {"electrons_per_atom": 0.5, "centre_eV": -1.97, "lower_mark_eV": -5.5, "upper_mark_eV": -0.4}, "Fe 3d": {"electrons_per_atom": 6.7, "centre_eV": -2.73, "lower_mark_eV": -4.4, "upper_mark_eV": -0.8}, "Ge 4s": {"electrons_per_atom": 1.3, "centre_eV": -9.42, "lower_mark_eV": -10.7, "upper_mark_eV": -5.4}, "Ge 4p": {"electrons_per_atom": 3.1, "centre_eV": -3.47, "lower_mark_eV": -6.0, "upper_mark_eV": -1.3}}, "states_at_the_fermi_level_per_eV_per_atom": 0.36, "mean_states_per_eV_per_atom_in_ranges_from_the_fermi_level": {"−1.5 to 0 eV": 0.74, "−0.3 to 0 eV": 0.31, "0 to 0.3 eV": 0.58, "0 to 1.5 eV": 0.84}, "shares_at_the_fermi_level_percent": {"Fe 3d": 57, "Th 6d": 17, "Th 5f": 10, "Ge 4p": 8, "Ge 4s": 2, "the rest": 7}, "states_at_the_fermi_level_per_eV_per_atom_of_its_element": {"Th 6d": 0.31, "Th 5f": 0.18, "Fe 3d": 0.51, "Ge 4s": 0.014, "Ge 4p": 0.068}}, "structure": {"cell": {"a": 4.115, "c": 10.416}, "sites": [["Th", "2a", 0, 0, 0], ["Fe", "4d", 0, 0.5, 0.25], ["Ge", "4e", 0, 0, 0.3741]], "relaxed_in": "r²SCAN", "starting_structure": "a calculated one from the Materials Project"}, "ground_state": {"method": "r²SCAN", "program": "our DFT code", "energy_above_hull_meV_per_atom": 0, "magnetic_order": "antiferromagnetic"}, "notes_on_the_results": {"notes": ["Within 1.5 eV of the Fermi level the density of states, per eV and atom and averaged over about 0.1 eV, is highest (1.12) at −0.90 eV. It stays above half of that from −2.58 to −0.43 eV, which reaches beyond those 1.5 eV. Within 1.5 eV of the Fermi level it is lowest (0.26) at −0.10 eV.", "The remaining notes are on the crystal's structure and ground state.", "In its magnetic order, a distortion strains the crystal by up to 1.7%, which is averaged out in the structure that is given."]}, "run_times": {"this_property": ["Our DFT code, r²SCAN single point with density of states (10 atoms, 294 k-points, 2,028-point k-mesh for the density of states, spin-polarised): 62 s on 16 vCPUs (AMD EPYC)."]}}